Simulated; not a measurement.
{"formula": "Pd5Te2", "space_group": "C2/c", "property": "plasma frequency and Fermi velocity", "method": {"name": "r²SCAN", "program": "The DFT code and BoltzTraP2 26.3.1", "known_error": "In our tests on 28 metals, its plasma frequencies missed the measured ones by 13% in the median and were mostly too high, most of all in the magnets Fe and FeSn, at 1.7 and 2.6 times the measured."}, "notes": ["BoltzTraP2 interpolated the bands from 4904 irreducible k-points. The sums over the Fermi surface are at 300 K, without spin–orbit coupling. The plasma frequency is Drude's, unscreened. All electrons are taken to have one mean free path λ, which isn't calculated. Correlations that make electrons heavier are left out."], "caution": "The crystal's structure or ground state is in some doubt; see the notes after the results.", "values": {"plasma_frequency_eV": 3.22, "rms_fermi_velocity_1e5_m_per_s": 3.68, "resistivity_times_mean_free_path_1e-16_ohm_m2": 18.7, "lowest_plasma_frequency_eV": 2.72, "highest_plasma_frequency_eV": 3.63, "resistivity_times_mean_free_path_along_best_axis_1e-16_ohm_m2": 14.9, "resistivity_times_mean_free_path_along_worst_axis_1e-16_ohm_m2": 25.5}, "structure": {"cell": {"a": 12.107, "b": 6.794, "c": 6.241, "beta": 100.19}, "sites": [["Pd", "4e", 0, 0.0548, 0.25], ["Pd", "8f", 0.111, 0.278, 0.9494], ["Pd", "8f", 0.2348, 0.0279, 0.7067], ["Te", "8f", 0.1078, 0.3119, 0.5202]], "relaxed_in": "r²SCAN", "starting_structure": "a calculated one from the Alexandria database"}, "ground_state": {"method": "r²SCAN", "program": "dft", "energy_above_hull_meV_per_atom": 72, "magnetic_order": "none"}, "notes_on_the_results": {"notes": ["The plasma frequency is 3.63 eV along b, 3.24 at 10° from the normal to the ab plane and 2.72 at 10° from a, with a root mean square of 3.22. On their own k-mesh, these sums have 0.53 states per eV and atom at the Fermi level.", "The resistivity times λ is 14.9 × 10⁻¹⁶ Ω m² along b, 18.4 at 8° from the normal to the ab plane and 25.5 at 8° from a, with a harmonic mean of 18.7.", "The remaining notes are on the crystal's structure and ground state.", "Another structure of this formula, one from OQMD in space group C2/m, lies 40 meV per atom below the crystal."]}, "run_times": {"this_property": ["r²SCAN single point with band energies, 17 runs (14 atoms, 216 k-points): from 14 s (bands at 95 k-points) to 71 s (bands at 632 k-points) on 16 vCPUs, summing to 11 min.", "BoltzTraP2, band interpolation and Boltzmann transport, 4 runs (14 atoms): from 5 s (7 bands, 95 irreducible k-points) to 18 s (8 bands, 1,700 irreducible k-points) on 4 vCPUs (AMD EPYC), summing to 34 s.", "BoltzTraP2, band interpolation and Boltzmann transport (14 atoms, 8 bands, 4,904 irreducible k-points): 55 s on 32 vCPUs (Intel Xeon).", "Together these used 3.4 vCPU-hours."]}}